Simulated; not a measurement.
{"what": "the Si 2p XPS line, atom by atom", "series": ["the Si 2p line in this stack, by the atom's bonds and depth, with typical atoms of the commonest and the most unlike bondings", "the Si 2p line of Si in each bonding at an interface, from that of the amorphous Si₃N₄ there, by the stack"], "stack": "Si₃N₄ on GaN(1-100)", "model": "The clean cell has 298 atoms and is 12.7 × 10.4 Å in the plane. It repeats 13 Å of GaN and 11 Å of amorphous Si₃N₄, with no vacuum. In the plane the GaN has r²SCAN's lattice constant (a = 3.184 Å). The film is one small, fully bonded network of about 2.8 g/cm³, which stands in for the glass. 10% of its atoms are H, which its band edges and permittivity leave out. Each face has seven Ga–N and seven N–Si bonds to the film. In r²SCAN the highest filled level, which lies mostly on N in the film, is 0.8 eV over the channel's valence edge. One H bridges Ga and Si. The cell is one of 48 networks that were annealed by switching bonds under a model of springs, with 18 H atoms on chosen sorts of site. The learned potential PET-MAD relaxed the lowest, and r²SCAN chose among eight for a low energy, a clean gap, a small field in the channel and a usual density. The cell was aged until 47 anneals and pushes with PET-MAD proposed nothing that r²SCAN put 0.01 eV lower. r²SCAN then relaxed its atoms and its period. A real interface has many local structures, and this is only one.", "method": "XPS binding energies by ΔSCF in VASP 6.6.1, with plane waves to 420 eV and PAW potentials, in the screened hybrid HSE06, the meta-GGA r²SCAN and the GGA PBEsol, each self-consistent. A binding energy is the total energy with one core electron taken from one atom, less the ground state's, with the atoms held. The valence electrons relax about the hole. The hole is spherical and has no spin, and the other core electrons are frozen, so there are no multiplets, spin–orbit splittings, satellites or widths. The structures were relaxed beforehand in our DFT code's HSE06. The runs have the one k-point (¼, ¼, ¼). The electron leaves the cell, and the hole's periodic images are removed by this study's own solution of Komsa and Pasquarello's model, with the layers' calculated optical permittivities. That leaves a lone hole at its nearest interface, with the thick layer on each side going on for ever, and with any layer of under 8.5 Å between them as it is. No layer has free carriers. The PAW files are Ga_d, H, N and Si_GW. VASP's warning from BRMIX comes once, as a charged cell's run starts from neutral atoms' densities, and is harmless there. Where mixing didn't settle, a run went on by direct minimisation, and any error from FEXCP is that first try's.", "known_errors": "Against measurements, this study's HSE06 values (r²SCAN's at metals) were off on average by 0.32 eV (28.4%) in 55 shifts of atoms at interfaces or defects (with the right sign in 50 of the 51 of 0.3 eV or more), 0.33 eV (12.1%) in 16 shifts between layers (with the right sign in 16 of the 16 of 0.3 eV or more) and 0.42 eV (42% of a typical shift of 1 eV) in 38 lines counted from another element's or from a metal's Fermi level. Our marks are 25% with nine right signs in ten for each of the first two groups, and 0.5 eV for the third. By those, the first misses. Without GeO₂'s values, whose miss led us to change Ge's PAW file, the first group was 0.29 eV (26.6%) off, and the first misses. 49 more measured values have no calculated one. A measured peak's assignment to a bonding is itself often inferred, and some were measured on another shell, as Ga's and Ge's 3d. Of the shifts in the first two groups, Si's 36 were 0.20 eV (10.8%) off. As a test of the frozen core, HSE06's shifts between gas molecules were set against all-electron ΔSCF in PySCF: Si 2p was, on average over 5 shifts, 0.26 eV (12%) too large. In r²SCAN, a cell of twice the area moved six shifts in three clean stacks by up to 0.04 eV (4% of a shift of 1 eV), and a 4 × 4 mesh of k-points by up to 0.01. A shift between two layers includes this model's interface dipole. Its error can only be judged from the band offsets, which have the functional's own error too.", "conventions": "A shift is positive where the binding energy is higher, and counts from a layer's mean line in the clean stack: Si 2p from that of the amorphous Si₃N₄. A mean line is that of the layer's regular inner atoms, with their mean initial state and the mean screening of up to three of them. A shift's initial-state part is that of the core's Kohn–Sham level in the ground state, and its final-state part is the rest, which comes from how the hole is screened. Each binding energy is calculated as a difference from the same line in a gas, and put on an absolute scale by the measured Si 2p at 107.3 eV in SiH₄ (as given in Ozaki, arXiv:1607.05544, 2016). A shift uses no measured value. The valence edge of GaN is its bulk's, at the layer's middle in the clean stack, in each functional's own bands, and a crystal's includes spin–orbit coupling. Its distance from this cell's last filled level is our DFT code's, with r²SCAN's for PBEsol. A measurement from the Fermi level is higher by that level's height over the edge. An IAO charge is an atom's charge in our DFT code's intrinsic atomic orbitals, in HSE06, without the hole. Atoms keep their numbers in the clean stack. A depth counts from the plane that divides two layers, which an interface's own atoms can lie on either side of. Both interfaces are GaN(1-100) under Si₃N₄.", "mean_lines": [{"line": "Si 2p", "layer": "amorphous Si₃N₄", "inner_atoms": 20, "of_which_a_hole_counts_in_the_mean": 3, "shift_eV": "the zero", "Si 2p binding energy from the valence edge of GaN, eV": {"HSE06": 99.56, "r²SCAN": 100.07, "PBEsol": 100.17}, "standard_deviation_of_their_initial_state_shifts_in_PBEsol_eV": 0.34, "slope_of_the_layer's_initial_state_shifts_along_z_in_PBEsol_eV_per_nm": -0.27, "part of the line that is screening by the other layers, in the continuum model, eV": -0.03}], "atoms_with_a_hole": [{"atom": "Si229", "place": "5.2 Å into the amorphous Si₃N₄ from interface 1", "bonds_angstrom": {"N289": 1.742, "N251": 1.805, "N264": 1.811, "N286": 1.811}, "iao_charge": 1.44, "Si 2p shift, eV": {"HSE06": 0.4, "r²SCAN": 0.37, "PBEsol": 0.36}, "parts_of_PBEsol's_shift_eV": {"initial_state": 0.45, "final_state": -0.09}}, {"atom": "Si226", "place": "5.4 Å into the amorphous Si₃N₄ from interface 2", "bonds_angstrom": {"N177": 1.69, "N297": 1.735, "N253": 1.745, "N266": 1.77}, "iao_charge": 1.47, "Si 2p shift, eV": {"HSE06": 0.04, "r²SCAN": 0.05, "PBEsol": 0.02}, "parts_of_PBEsol's_shift_eV": {"initial_state": -0.03, "final_state": 0.05}}, {"atom": "Si167", "place": "5.0 Å into the amorphous Si₃N₄ from interface 2", "bonds_angstrom": {"H168": 1.461, "N242": 1.736, "N291": 1.778, "N250": 1.792}, "iao_charge": 1.25, "Si 2p shift, eV": {"HSE06": -0.25, "r²SCAN": -0.26, "PBEsol": -0.24}, "parts_of_PBEsol's_shift_eV": {"initial_state": -0.2, "final_state": -0.04}}, {"atom": "Si232", "place": "4.6 Å into the amorphous Si₃N₄ from interface 2", "bonds_angstrom": {"N189": 1.694, "N259": 1.725, "N274": 1.75, "N294": 1.76}, "iao_charge": 1.49, "Si 2p shift, eV": {"HSE06": -0.31, "r²SCAN": -0.3, "PBEsol": -0.28}, "parts_of_PBEsol's_shift_eV": {"initial_state": -0.32, "final_state": 0.04}}, {"atom": "Si200", "place": "1.0 Å into the amorphous Si₃N₄ from interface 2", "bonds_angstrom": {"N287": 1.732, "N185": 1.743, "H163": 1.774, "N295": 1.802, "N2": 1.841}, "iao_charge": 1.4, "Si 2p shift, eV": {"HSE06": -0.23, "r²SCAN": -0.27, "PBEsol": -0.28}, "parts_of_PBEsol's_shift_eV": {"initial_state": -0.08, "final_state": -0.2}}, {"atom": "Si230", "place": "0.9 Å into the amorphous Si₃N₄ from interface 2", "bonds_angstrom": {"N283": 1.704, "N258": 1.714, "N257": 1.758, "N8": 1.787}, "iao_charge": 1.45, "Si 2p shift, eV": {"HSE06": -0.22, "r²SCAN": -0.22, "PBEsol": -0.2}, "parts_of_PBEsol's_shift_eV": {"initial_state": -0.15, "final_state": -0.05}}], "agreement_of_the_functionals_on_those_shifts": {"margin": 0.1, "all methods": {"on_each_atom's_sign": {"agree": 5, "disagree": 0, "too_close_to_tell": 1}, "on_each_pair's_order": {"agree": 9, "disagree": 0, "too_close_to_tell": 6}}, "r²SCAN against HSE06": {"on_each_atom's_sign": {"agree": 5, "disagree": 0, "too_close_to_tell": 1}, "on_each_pair's_order": {"agree": 9, "disagree": 0, "too_close_to_tell": 6}, "mean_difference": -0.01, "mean_absolute_difference_as_percent_of_the_mean_size": 6.9, "mean_absolute_difference_in_changes_between_atoms_as_percent_of_their_mean_size": 8.6}, "PBEsol against HSE06": {"on_each_atom's_sign": {"agree": 5, "disagree": 0, "too_close_to_tell": 1}, "on_each_pair's_order": {"agree": 9, "disagree": 0, "too_close_to_tell": 6}, "mean_difference": -0.00833, "mean_absolute_difference_as_percent_of_the_mean_size": 11.7, "mean_absolute_difference_in_changes_between_atoms_as_percent_of_their_mean_size": 13.8}}, "PBEsol's initial-state shifts of all the Si atoms, with no hole": [{"layer": "amorphous Si₃N₄", "bonded_to": "three N and one H", "atoms": 2, "mean_eV": -0.36, "range_eV": [-0.53, -0.2]}, {"layer": "amorphous Si₃N₄", "bonded_to": "four N and one H", "atoms": 1, "mean_eV": -0.08}, {"layer": "amorphous Si₃N₄", "bonded_to": "four N", "atoms": 47, "mean_eV": -0.13, "range_eV": [-1.04, 0.59]}], "median minutes for one hole on 32 CPUs, with each functional starting from the last one's orbitals": {"PBEsol": 5.5, "r²SCAN": 6.3, "HSE06": 61.3}, "run_times": ["single points of the ground state in VASP, in PBEsol, then r²SCAN, then HSE06 (298 atoms): 6,899 s on 32 vCPUs (AMD EPYC).", "single points with a core hole in VASP, in PBEsol, then r²SCAN, then HSE06, 6 runs (298 atoms): 2,558 to 5,146 s each on 32 vCPUs (AMD EPYC, Intel Xeon)."]}